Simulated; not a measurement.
{"formula": "Li6WAs4", "space_group": "P6_3mc", "property": "electric field gradients and quadrupole couplings", "method": {"name": "r²SCAN", "program": "dft", "known_error": "In our tests on 74 crystals, 83 quadrupole couplings of various elements lay typically 10% from the measured ones, and within 25% four times in five, though small ones can be far off."}, "notes": ["The gradients are for atoms at rest. Vzz is the tensor's principal value of largest size. A coupling is the size of eQVzz/h, for the isotope's tabulated quadrupole moment Q (Stone, IAEA, INDC(NDS)-0833, 2021). A site's number counts its element's sites in the structure's order.", "Spin–orbit coupling is left out, which can move the gradients at and beside W. In our tests it moved some heavy elements' by next to nothing, and Bi's in Bi₂Se₃ by over half.", "We haven't compared a gradient at W with measurement, so the known error doesn't cover it.", "The remaining notes are on the crystal's structure and ground state.", "The gap in r²SCAN is typically 20 to 30% too narrow, by our tests."], "values": {"sites": {"Li1": {"Vzz_1e21_V_per_m2": 0.024, "asymmetry": 0.11, "isotope": "7Li", "quadrupole_coupling_size_MHz": 0.023, "highest_NQR_line_MHz": 0.011}, "Li2": {"Vzz_1e21_V_per_m2": -0.048, "asymmetry": 0.58, "isotope": "7Li", "quadrupole_coupling_size_MHz": 0.046, "highest_NQR_line_MHz": 0.024}, "W": {"Vzz_1e21_V_per_m2": 0.48, "asymmetry": 0.0}, "As1": {"Vzz_1e21_V_per_m2": -5.75, "asymmetry": 0.0, "Vzz_axis": "along c (towards a neighbouring W)", "isotope": "75As", "quadrupole_coupling_size_MHz": 43.2, "highest_NQR_line_MHz": 21.6}, "As2": {"Vzz_1e21_V_per_m2": -8.31, "asymmetry": 0.36, "Vzz_axis": "towards a neighbouring W", "isotope": "75As", "quadrupole_coupling_size_MHz": 62.5, "highest_NQR_line_MHz": 31.9}}}, "structure": {"cell": {"a": 8.537, "c": 6.687}, "sites": [["Li", "6c", 0.1575, 0.8425, 0], ["Li", "6c", 0.466, 0.534, 0.3471], ["W", "2b", "1/3", "2/3", 0.7187], ["As", "2b", "1/3", "2/3", 0.0761], ["As", "6c", 0.1808, 0.8192, 0.6085]], "relaxed_in": "r²SCAN", "starting_structure": "a guess, made by putting other elements into another crystal's structure, and relaxing or resizing it with learned potentials"}, "ground_state": {"method": "r²SCAN", "program": "dft", "energy_above_hull_meV_per_atom": 0, "magnetic_order": "none"}, "notes_on_the_results": {"notes": ["By Löwdin's projections, As1's p orbital along the axis of Vzz holds 1.37 electrons, and the two across it 1.49 each on average; As2's p orbital along the axis of Vzz holds 1.36 electrons, and the two across it 1.45 each on average. These counts move charge from anions to cations, so they compare only between sites with like neighbours, and to about 0.03 electron. In our tests an imbalance of under 0.2 electron followed the gradient poorly."]}, "run_times": {"this_property": ["r²SCAN single point with electric field gradients (22 atoms, 150 k-points): 44 s on 4 vCPUs (Intel Xeon).", "r²SCAN single point (22 atoms, 150 k-points): 53 s on 4 vCPUs (Intel Xeon).", "Together these used 6.5 vCPU-minutes."]}}